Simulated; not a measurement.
{"formula": "NiRh5Pt4", "space_group": "P4/mmm", "property": "magnetic moments under pressure", "method": {"name": "r²SCAN, from cells of slightly less and more volume with the shape and atoms relaxed, at 0 K", "program": "dft", "known_error": "In our tests of r²SCAN on three strongly magnetic metals, the net moment's fall with pressure was within 12% of the measured one in two of them, but three times too small in YFe₂, and in 29 crystals whose d ln m/d ln V was 1 or more, another meta-GGA found no magnetic order in half, and typically differed by a factor of two in the rest."}, "notes": ["The values leave out spin–orbit coupling.", "The remaining notes are on the crystal's structure and ground state.", "r²SCAN can give a metal moments that are too large, or that the real one lacks, and can choose the wrong order."], "caution": "The crystal's structure or ground state is in some doubt; see the notes after the results.", "structure": {"cell": {"a": 2.726, "c": 18.984}, "sites": [["Ni", "1a", 0, 0, 0], ["Rh", "1d", 0.5, 0.5, 0.5], ["Rh", "2h", 0.5, 0.5, 0.0885], ["Rh", "2h", 0.5, 0.5, 0.2945], ["Pt", "2g", 0, 0, 0.1922], ["Pt", "2g", 0, 0, 0.3973]], "relaxed_in": "r²SCAN", "starting_structure": "a calculated one from the Alexandria database"}, "values": {"log_moment_slope_with_log_volume": 5.37, "hydrostatic_bulk_modulus_GPa": 255}, "ground_state": {"method": "r²SCAN", "program": "dft", "energy_above_hull_meV_per_atom": 44, "magnetic_order": "ferrimagnetic", "kind_of_order_is_decided_in_this_method": false}, "notes_on_the_results": {"notes": ["With 2% less and more volume (steps of 0.02 in ln V), and the shape and atoms relaxed, in the same magnetic order, the pressure changes by +5.38 and −4.82 GPa, which is a bulk modulus of 255 GPa. Each 1% of volume changes a by 0.30% and c by 0.39%.", "The integral of the spin density's size, which is 0.39 μB per atom, changes by −10.89% when squeezed and by +10.60% when stretched, so d ln m/d ln V is 5.37. The net moment changes by −0.049 and +0.062 μB per formula unit.", "The remaining notes are on the crystal's structure and ground state.", "The magnetic order is undecided, since the lowest states are too close to rank with confidence."]}, "run_times": {"this_property": ["r²SCAN relaxation in a fixed cell, 7 runs (10 atoms, 676 k-points, spin-polarised): from 15 s (2 steps) to 59 s (3 steps) on 16 vCPUs, summing to 5.0 min."]}}